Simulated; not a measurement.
{"formula": "Tl2TeCl6", "space_group": "Fm-3m", "property": "band gap", "method": {"name": "HSE06, without phonons or spin–orbit coupling, but for the values that name the coupling", "program": "dft", "known_error": "In our tests on 150 semiconductors to which it gave 1 to 4 eV, HSE06 missed the measured gap by 0.3 eV on average, and was up to about 1 eV too narrow in ionic ones."}, "notes": ["The change that spin–orbit coupling makes to the gap is from HSE06 made self-consistent with it.", "In our tests on five halides of Tl or Pb, HSE06's gap with the coupling was 0.4 to 1.0 eV narrower than the measured one."], "structure": {"cell": {"a": 10.003}, "sites": [["Tl", "8c", 0.25, 0.25, 0.25], ["Te", "4a", 0, 0, 0], ["Cl", "24e", 0.2537, 0, 0]], "relaxed_in": "r²SCAN+rVV10", "starting_structure": "a measured one from the Crystallography Open Database"}, "values": {"band_gap_eV": 3.1, "gap_type": "indirect", "valence_top_at": "X", "conduction_bottom_at": "L", "least_direct_gap_eV": 3.36, "least_direct_gap_at": "L", "band_gap_with_spin_orbit_eV": 2.99, "least_direct_gap_with_spin_orbit_eV": 3.25}, "ground_state": {"method": "r²SCAN+rVV10", "program": "dft", "energy_above_hull_meV_per_atom": 0, "band_gap_eV": 2.59, "band_gap_with_spin_orbit_eV": 2.49, "magnetic_order": "none"}, "run_times": {"this_property": ["HSE06 single point (9 atoms, 4×4×4 k-mesh): 11 s on 16 vCPUs (AMD EPYC).", "HSE06 single point with band energies (9 atoms, 16 k-points, bands at 1 k-point): 12 s on 16 vCPUs (AMD EPYC).", "HSE06+SOC single point with band energies (9 atoms, 16 k-points, bands at 1 k-point): 52 s on 16 vCPUs (AMD EPYC).", "Together these used 20 vCPU-minutes."]}}